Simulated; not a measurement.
{"formula": "Pd2Au", "space_group": "C2/c", "property": "relaxed structure and formation energy", "method": {"name": "r²SCAN", "program": "our DFT code", "known_error": "On alloys and other crystals with few anions or none in our tests, it missed measured formation enthalpies by 0.05 eV per atom and volumes by 1.5% on average. Its competing phases and elements may have used any of our builds. Put on one zero, their energies agreed within 0.13 meV per atom in nine of ten, but about one magnetic run in fifty ended in another state."}, "notes": ["A learned potential took the relaxation's first steps, and DFT finished it. No distortion of lower symmetry was looked for, except any that an order of spins or orbitals brings, so the crystal may be unstable against one.", "The values with spin–orbit coupling rest on a further run, with no atom moved and the spins started along c. All the others leave it out. In our tests on six compounds, our DFT code and VASP differed by 0.01 eV per atom on average in the coupling's effect on the formation energy.", "The hull is built from a list of measured and predicted phases of these elements, in the same method. Most of those were relaxed by a learned potential and then loosely by DFT, which in a few left the potential's cell as it was.", "In our tests the cohesive energies of 22 transition metals missed by 0.4 eV per atom on average, and a compound carries its elements' errors in proportion.", "The states at the Fermi level are averaged over about 0.1 eV.", "The formation energy is relative to fcc Pd (ferromagnetic in r²SCAN, unlike the real metal; the moments lower that metal by about 10 meV per Pd atom) and fcc Au."], "caution": "Some of these results are doubtful; see the notes after them.", "structure": {"cell": {"a": 8.362, "b": 4.87, "c": 5.45, "beta": 121.08}, "sites": [["Pd", "8f", 0.1662, 0.087, 0.2514], ["Au", "4e", 0, 0.5894, 0.25]], "relaxed_in": "r²SCAN", "before_relaxation": {"source": "a calculated one, made by putting other elements into a structure from the Materials Project or the Crystallography Open Database and relaxing it with the learned potential PET-OMat", "space_group": "C2/c", "cell": {"a": 8.481, "b": 4.882, "c": 5.514, "beta": 121.46}, "sites": [["Pd", "8f", 0.1664, 0.0847, 0.251], ["Au", "4e", 0, 0.5873, 0.25]]}}, "values": {"formation_energy_eV_per_atom": -0.036, "energy_above_hull_meV_per_atom": 38, "cohesive_energy_eV_per_atom": 3.91, "band_gap_eV": 0.0, "states_at_fermi_level_per_eV_per_atom": 1.33, "unenhanced_sommerfeld_coefficient_mJ_per_K2_per_mol_of_atoms": 3.14, "density_g_per_cm3": 14.32, "volume_Å3_per_atom": 15.84, "magnetic_order": "ferromagnetic", "kind_of_order_is_decided_in_this_method": false, "net_moment_μB_per_formula_unit": 0.32, "formation_energy_with_spin_orbit_eV_per_atom": -0.046, "band_gap_with_spin_orbit_eV": 0.0, "states_at_fermi_level_with_spin_orbit_per_eV_per_atom": 1.39, "dimensions_of_bonding": 3, "is_polar": false, "nearest_neighbours_Å": {"Pd–Pd": 2.77, "Pd–Au": 2.79}, "neighbours": {"Pd": "7 Pd at 2.77 to 2.85 Å and 5 Au at 2.79 to 2.84 Å [anticuboctahedron]", "Au": "10 Pd at 2.79 to 2.84 Å and 2 Au at 2.86 Å [anticuboctahedron]"}, "lowest_mixture_of_other_formulas": [{"formula": "Pd3Au", "space_group": "Pm-3m", "share_of_atoms": 0.667, "formation_energy_eV_per_atom": -0.055, "structure_is_from": "the Materials Project"}, {"formula": "PdAu", "space_group": "I4_1/amd", "share_of_atoms": 0.333, "formation_energy_eV_per_atom": -0.111, "structure_is_from": "our own calculations"}], "energy_above_that_mixture_meV_per_atom": 38}, "notes_on_the_results": {"notes": ["Another structure of this formula, one from Alexandria in space group Immm, lies 25 meV per atom below the crystal. That structure has a formation energy of −0.061 eV per atom and 15.8 Å³ per atom, and is listed with 3 atoms in its primitive cell. On its own mesh of k-points, that structure's gap is zero in r²SCAN.", "The magnetic order is undecided, since the lowest states are too close to rank with confidence. DFT often gives a metal weak moments that the real one lacks, so this one's may not be real."]}, "run_times": {"relaxation_and_ground_state": ["The learned potential PET-MAD, first guess at the structure, which DFT may not use (6 atoms): 16 s on 4 vCPUs (AMD EPYC).", "Our DFT code, r²SCAN single point, 7 runs: from 7 s (6 atoms, 96 k-points, spin-polarised) to 2.5 min (12 atoms, 168 k-points, spin-polarised, light settings) on 4 vCPUs, summing to 5.0 min.", "Our DFT code, r²SCAN single point, 4 runs (spin-polarised): from 12 s (6 atoms, 900 k-points) to 25 s (12 atoms, 168 k-points, light settings) on 16 vCPUs, summing to 66 s.", "Our DFT code, r²SCAN single point, 3 runs (spin-polarised, light settings): from 3 s (6 atoms, 360 k-points) to 3 s (12 atoms, 168 k-points) on one H100 GPU, summing to 9 s.", "Our DFT code, r²SCAN relaxation, 2 runs (6 atoms, 5 steps): 46 s (400 k-points, spin-polarised) and 47 s (900 k-points) on 4 vCPUs (Intel Xeon 6975P-C).", "Our DFT code, r²SCAN relaxation (6 atoms, 900 k-points, spin-polarised, 4 steps): 4 s on one H100 GPU.", "Our DFT code, r²SCAN single point with band energies (6 atoms, 900 k-points, bands at 593 k-points, spin-polarised): 4 s on one H100 GPU.", "Our DFT code, r²SCAN single point with density of states (6 atoms, 192 k-points, 1,536-point k-mesh for the density of states, spin-polarised): 4 s on one H100 GPU.", "Our DFT code, r²SCAN+SOC single point with density of states (6 atoms, 192 k-points, 1,536-point k-mesh for the density of states): 69 s on 4 vCPUs (AMD EPYC 9R45).", "Together these used 50 vCPU-minutes and 21 s of an H100."]}}